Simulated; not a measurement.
{"formula": "NbPd5Zn", "space_group": "P4/mmm", "property": "optical response and colour of a metal", "method": {"name": "r²SCAN", "program": "dft", "known_error": "In our tests on 21 metals, its reflectance near 633 nm missed the measured one by 4 percentage points in the median, but by 19 to 28 in copper, TiN and AuAl₂, and in an earlier test by 38 in VN."}, "notes": ["The spectrum is that of independent particles, without local fields or spin–orbit coupling. The free electrons' damping isn't calculated, but taken as 0.1 eV. The transitions between bands are smeared by 0.1 eV, and their lifetimes, which would smooth peaks and dips, are left out.", "A reflectance is a flat surface's at normal incidence, and the colour is that of its mirror reflection in daylight. They and ε are means over polarisations. The film is free-standing and has that mean ε, and the sunlight is AM1.5G. The sphere is far smaller than the wavelength, and a value for a range is a mean over photon energy.", "The lowest plasmon is taken as the first energy at which ε₁ rises through zero with an ε₂ under 2, or under 5 if that zero is sharp. The strongest peak of energy loss can lie far higher. Over 8 eV ε₁ often grazes zero, so the plasmon can be many eV wide, and another zero could have counted. Its energy hasn't been tested against measurement."], "structure": {"cell": {"a": 3.984, "c": 6.896}, "sites": [["Nb", "1a", 0, 0, 0], ["Pd", "1c", 0.5, 0.5, 0], ["Pd", "4i", 0, 0.5, 0.2733], ["Zn", "1d", 0.5, 0.5, 0.5]], "relaxed_in": "r²SCAN", "starting_structure": "a calculated one from the Alexandria database"}, "values": {"unscreened_plasma_energy_of_free_electrons_eV": 3.75, "least_unscreened_plasma_energy_over_polarisations_eV": 2.82, "polarisation_of_plasmon_and_onset": "across c", "lowest_plasmon_eV": 9.45, "interband_onset_eV": null, "reflectance_percent": {"450 nm": 64, "550 nm": 63, "633 nm": 63, "650 nm": 62}, "permittivity_at_633_nm": {"ε1": 15, "ε2": 48}, "interband_ε2": {"0.5 eV": 6.1, "0.75 eV": 8.0, "1 eV": 15, "1.25 eV": 20, "1.5 eV": 27, "2 eV": 46, "3 eV": 25, "5 eV": 7.2}, "colour_CIELAB": {"L*": 83, "a*": 2, "b*": -1, "C*": 2}, "sunlight_absorbed_by_an_opaque_piece_percent": 42, "daylight_through_a_10_nm_film_percent": 10, "width_of_hyperbolic_range_eV": 0.0, "absorption_of_a_small_sphere_in_water_um2_per_um3": {"400 to 700 nm": 7.5, "700 to 1350 nm": 2.2}, "mean_interband_ε2_from_800_to_2500_nm": 16}, "ground_state": {"method": "r²SCAN", "program": "dft", "energy_above_hull_meV_per_atom": 51, "magnetic_order": "none"}, "notes_on_the_results": {"notes": ["The free electrons' plasma energy is 3.75 eV (4.1 across c and 2.8 along c). The plasmon is given for light polarised across c, where the crystal conducts best. That polarisation's ε₁ first rises through zero at 0.67 eV, but with an ε₂ of 11 that is too damped to count as a plasmon. The lowest zero that is sharp, or has little loss, is the plasmon at 9.45 eV.", "Up to 8 eV, the mean ε₂ of the transitions between bands has a local peak of 47 at 2.0 eV. For light polarised across c, the ε₂ of the transitions between bands is already over 1 at 0.3 eV, the lowest energy that is looked at, so no onset is given. A clear window, in which it stays under 1 just above the plasmon, is looked for only where the plasmon lies under 5 eV.", "At 633 nm, depending on the polarisation, it reflects 61% across c and 67% along c, a contrast of 6 points.", "Between 0.5 and 5 eV, a small sphere of it in water absorbs with its most prominent peak at 0.66 eV, where its cross-section for each volume is 4.5 μm² per μm³ and ε is −1.5 + 11i for the polarisation that absorbs most. By 5 eV that cross-section has risen further, to 74. The sphere's plasmon needs ε₁ near −3.5 and a small ε₂.", "From 0.44 eV to 0.67 eV, ε₁ is negative for one polarisation and positive for another, and that is the widest of several such stretches. But to count as hyperbolic it has to be larger in size than ε₂ in both, and no such range is 0.05 eV wide. Within that stretch it comes nearest at 0.58 eV, where ε is −13 + 14i across c and 15 + 16i along c."]}, "run_times": {"this_property": ["r²SCAN single point with independent-particle optics (7 atoms, 512 k-points, 122 bands, k·p interpolation between the k-points): 90 s on 4 vCPUs (Intel Xeon)."]}}